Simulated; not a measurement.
{"material": "amorphous Ti₀.₉Sr₀.₁O₁.₉ on GaN", "family": "amorphous insulators on GaN and silicon carbide", "design": {"channel": "GaN", "host": "Ti", "guest": "Sr", "share": 0.1, "nitrogen": 0}, "what": "one periodic stack of amorphous Ti₀.₉Sr₀.₁O₁.₉ and GaN(0001), with two interfaces", "formula": "Ga120Sr4Ti34H18N120O81", "method": "Quenched from the melt with the learned potential PET-MAD, and partly relaxed in r²SCAN with the channel's inner planes held. The barriers use this stack's line-up, HSE06 edges for the channel, and dielectric-dependent PBE0 edges for the vibrating glass. The channel is two mirrored halves, whose backs are capped with hydrogen and face each other across a gap.", "check_against_measurements": {"summary": "Barriers for holes were compared with 18 photoemission values from three groups, mostly of simple oxides on GaN. A change of insulator within one group's values was 0.63 eV off, against 1.03 eV for predicting no change, but among the metal oxides alone it was hardly better than predicting no change. Barriers for electrons failed the same check (1.6 eV off, no better than no change), and oxynitrides, the interface's own dipole and the other properties are unchecked.", "properties": {"barrier for holes": {"bar": "missed, with an error in a change of 0.63 eV, where 0.5 was allowed and predicting no change gives 1.03", "least_change_taken_as_resolved": "0.65 eV"}}, "failed": {"barrier for electrons": "an error in a change of 1.63 eV, against a bar of 0.50 and 1.60 for predicting no change"}}, "known_limit": "Against 12 measured cases on GaN and SiC, ten of this method's conduction edges were within about 0.8 eV, as often high as low. MgO's was about 3 eV too low, and that of an oxide of Al and Ti 1.5 eV too high. So a change in the barrier for electrons between insulators was no better than predicting none.", "caveats": ["By our own rule, a cell is partly crystallised if its cations' strongest Bragg peak is over half a perfect crystal's. Glassy ones have 0.15 to 0.4 of it, and some lie between.", "The hybrid's gaps of these glasses can miss those of real films by about 2 eV either way. Silica's is 9.9 eV against a measured 8.9 (Afanas'ev and Stesmans, 2000), and MgO's barriers on GaN are 2.3 eV for holes and 0.1 for electrons, against a measured 1.2 and 2.8 (Supardan and colleagues, 2019)."], "against_photoemission": "This very pair wasn't compared. In the check's TiO₂ on GaN, the insulator's conduction edge over the channel's valence edge is 0.53 eV above one group's measured value, and the barrier for holes is 0.34 eV above one group's measured value. This design may miss by another amount.", "quench_ps": 14.4, "partly_crystallised": false, "strongest_bragg_peak_of_the_cations": 0.237, "barriers_ev": {"electrons": 1.048, "holes": 0.423}, "r2scan_gap_at_one_k_point_ev": 2.203, "largest_force_left_ev_angstrom": 0.178, "structure_from_learned_potential": {"lattice_angstrom": [[9.567, 5.524, 0.0], [-9.567, 5.524, 0.0], [0.0, 0.0, 46.053]], "sites_fractional": [["Ga", 0.002, 0.5022, 0.6073], ["Ga", 0.1667, 0.8353, 0.6077], ["Ga", 0.0052, 0.0052, 0.6104], ["Ga", 0.1641, 0.3361, 0.6116], ["Ga", 0.3343, 0.6669, 0.6088], ["Ga", 0.3367, 0.1698, 0.6096], ["Ga", 0.5054, 0.5015, 0.6106], ["Ga", 0.6733, 0.8322, 0.6096], ["Ga", 0.5031, 0.9996, 0.609], ["Ga", 0.6683, 0.3331, 0.6087], ["Ga", 0.8339, 0.6649, 0.6063], ["Ga", 0.8335, 0.171, 0.607], ["N", 0.17, 0.6703, 0.5941], ["N", 0.3362, 0.0018, 0.596], ["N", 0.1708, 0.1732, 0.5959], ["N", 0.3357, 0.4982, 0.5968], ["N", 0.5045, 0.8323, 0.5963], ["N", 0.5024, 0.3353, 0.5954], ["N", 0.6667, 0.6649, 0.5941], ["N", 0.8365, 0.0031, 0.5961], ["N", 0.6653, 0.1663, 0.594], ["N", 0.8336, 0.4967, 0.594], ["N", 0.9995, 0.8373, 0.5947], ["N", 0.0025, 0.336, 0.5944], ["Ga", 0.1673, 0.6672, 0.5523], ["Ga", 0.334, 0.0007, 0.5531], ["Ga", 0.1673, 0.1681, 0.5535], ["Ga", 0.3336, 0.4988, 0.5538], ["Ga", 0.5008, 0.833, 0.5533], ["Ga", 0.5003, 0.3339, 0.5532], ["Ga", 0.6658, 0.6659, 0.5524], ["Ga", 0.834, 1.0, 0.5533], ["Ga", 0.6663, 0.1668, 0.5523], ["Ga", 0.8331, 0.4989, 0.5522], ["Ga", 1.0, 0.8345, 0.5526], ["Ga", 0.0012, 0.3339, 0.5525], ["N", 0.0, 0.5, 0.539], ["N", 0.1667, 0.8333, 0.539], ["N", 0.0, 0.0, 0.539], ["N", 0.1667, 0.3333, 0.539], ["N", 0.3333, 0.6667, 0.539], ["N", 0.3333, 0.1667, 0.539], ["N", 0.5, 0.5, 0.539], ["N", 0.6667, 0.8333, 0.539], ["N", 0.5, 0.0, 0.539], ["N", 0.6667, 0.3333, 0.539], ["N", 0.8333, 0.6667, 0.539], ["N", 0.8333, 0.1667, 0.539], ["Ga", 0.0, 0.5, 0.4965], ["Ga", 0.1667, 0.8333, 0.4965], ["Ga", 0.0, 0.0, 0.4965], ["Ga", 0.1667, 0.3333, 0.4965], ["Ga", 0.3333, 0.6667, 0.4965], ["Ga", 0.3333, 0.1667, 0.4965], ["Ga", 0.5, 0.5, 0.4965], ["Ga", 0.6667, 0.8333, 0.4965], ["Ga", 0.5, 0.0, 0.4965], ["Ga", 0.6667, 0.3333, 0.4965], ["Ga", 0.8333, 0.6667, 0.4965], ["Ga", 0.8333, 0.1667, 0.4965], ["N", 0.1667, 0.6667, 0.4826], ["N", 0.3333, 1.0, 0.4826], ["N", 0.1667, 0.1667, 0.4826], ["N", 0.3333, 0.5, 0.4826], ["N", 0.5, 0.8333, 0.4826], ["N", 0.5, 0.3333, 0.4826], ["N", 0.6667, 0.6667, 0.4826], ["N", 0.8333, 1.0, 0.4826], ["N", 0.6667, 0.1667, 0.4826], ["N", 0.8333, 0.5, 0.4826], ["N", 0.0, 0.8333, 0.4826], ["N", 1.0, 0.3333, 0.4826], ["Ga", 0.1667, 0.6667, 0.4401], ["Ga", 0.3333, 1.0, 0.4401], ["Ga", 0.1667, 0.1667, 0.4401], ["Ga", 0.3333, 0.5, 0.4401], ["Ga", 0.5, 0.8333, 0.4401], ["Ga", 0.5, 0.3333, 0.4401], ["Ga", 0.6667, 0.6667, 0.4401], ["Ga", 0.8333, 1.0, 0.4401], ["Ga", 0.6667, 0.1667, 0.4401], ["Ga", 0.8333, 0.5, 0.4401], ["Ga", 0.0, 0.8333, 0.4401], ["Ga", 1.0, 0.3333, 0.4401], ["N", 0.0, 0.5, 0.4262], ["N", 0.1667, 0.8333, 0.4262], ["N", 0.0, 0.0, 0.4262], ["N", 0.1667, 0.3333, 0.4262], ["N", 0.3333, 0.6667, 0.4262], ["N", 0.3333, 0.1667, 0.4262], ["N", 0.5, 0.5, 0.4262], ["N", 0.6667, 0.8333, 0.4262], ["N", 0.5, 0.0, 0.4262], ["N", 0.6667, 0.3333, 0.4262], ["N", 0.8333, 0.6667, 0.4262], ["N", 0.8333, 0.1667, 0.4262], ["Ga", 0.0, 0.5, 0.3837], ["Ga", 0.1667, 0.8333, 0.3837], ["Ga", 0.0, 0.0, 0.3837], ["Ga", 0.1667, 0.3333, 0.3837], ["Ga", 0.3333, 0.6667, 0.3837], ["Ga", 0.3333, 0.1667, 0.3837], ["Ga", 0.5, 0.5, 0.3837], ["Ga", 0.6667, 0.8333, 0.3837], ["Ga", 0.5, 0.0, 0.3837], ["Ga", 0.6667, 0.3333, 0.3837], ["Ga", 0.8333, 0.6667, 0.3837], ["Ga", 0.8333, 0.1667, 0.3837], ["N", 0.1667, 0.6667, 0.3698], ["N", 0.3333, 1.0, 0.3698], ["N", 0.1667, 0.1667, 0.3698], ["N", 0.3333, 0.5, 0.3698], ["N", 0.5, 0.8333, 0.3698], ["N", 0.5, 0.3333, 0.3698], ["N", 0.6667, 0.6667, 0.3698], ["N", 0.8333, 1.0, 0.3698], ["N", 0.6667, 0.1667, 0.3698], ["N", 0.8333, 0.5, 0.3698], ["N", 0.0, 0.8333, 0.3698], ["N", 1.0, 0.3333, 0.3698], ["H", 0.3333, 1.0, 0.3476], ["H", 0.1667, 0.1667, 0.3476], ["H", 0.3333, 0.5, 0.3476], ["H", 0.5, 0.8333, 0.3476], ["H", 0.6667, 0.6667, 0.3476], ["H", 0.6667, 0.1667, 0.3476], ["H", 0.8333, 0.5, 0.3476], ["H", 0.0, 0.8333, 0.3476], ["H", 1.0, 0.3333, 0.3476], ["Ga", 0.9969, 0.4989, 0.0024], ["Ga", 0.162, 0.8293, 0.9985], ["Ga", 0.9962, 0.0003, 0.0067], ["Ga", 0.1605, 0.3356, 0.9997], ["Ga", 0.3272, 0.6659, 0.0025], ["Ga", 0.3302, 0.1649, 0.9986], ["Ga", 0.491, 0.4981, 0.0002], ["Ga", 0.6576, 0.8305, 0.9979], ["Ga", 0.4966, 0.9974, 0.0011], ["Ga", 0.6607, 0.3321, 0.0002], ["Ga", 0.8267, 0.6615, 0.0018], ["Ga", 0.8278, 0.1727, 0.9984], ["N", 0.1619, 0.6674, 0.0154], ["N", 0.3275, 0.9966, 0.0129], ["N", 0.1638, 0.1683, 0.0134], ["N", 0.326, 0.4983, 0.015], ["N", 0.4974, 0.8324, 0.015], ["N", 0.493, 0.3319, 0.0137], ["N", 0.6614, 0.6666, 0.0133], ["N", 0.8272, 0.0008, 0.0115], ["N", 0.6614, 0.1653, 0.0147], ["N", 0.8271, 0.496, 0.0151], ["N", 0.9956, 0.8325, 0.014], ["N", 0.9942, 0.3302, 0.0147], ["Ga", 0.1664, 0.6671, 0.057], ["Ga", 0.3326, 0.9994, 0.0558], ["Ga", 0.1685, 0.169, 0.0567], ["Ga", 0.3326, 0.4998, 0.0568], ["Ga", 0.5, 0.8335, 0.0567], ["Ga", 0.4994, 0.3332, 0.0561], ["Ga", 0.6655, 0.6667, 0.056], ["Ga", 0.8303, 0.0002, 0.0562], ["Ga", 0.6663, 0.1668, 0.0564], ["Ga", 0.8322, 0.4986, 0.0569], ["Ga", 0.0002, 0.8318, 0.057], ["Ga", 0.9994, 0.3326, 0.0566], ["N", 0.0, 0.5, 0.0703], ["N", 0.1667, 0.8333, 0.0703], ["N", 0.0, 0.0, 0.0703], ["N", 0.1667, 0.3333, 0.0703], ["N", 0.3333, 0.6667, 0.0703], ["N", 0.3333, 0.1667, 0.0703], ["N", 0.5, 0.5, 0.0703], ["N", 0.6667, 0.8333, 0.0703], ["N", 0.5, 0.0, 0.0703], ["N", 0.6667, 0.3333, 0.0703], ["N", 0.8333, 0.6667, 0.0703], ["N", 0.8333, 0.1667, 0.0703], ["Ga", 0.0, 0.5, 0.1128], ["Ga", 0.1667, 0.8333, 0.1128], ["Ga", 0.0, 0.0, 0.1128], ["Ga", 0.1667, 0.3333, 0.1128], ["Ga", 0.3333, 0.6667, 0.1128], ["Ga", 0.3333, 0.1667, 0.1128], ["Ga", 0.5, 0.5, 0.1128], ["Ga", 0.6667, 0.8333, 0.1128], ["Ga", 0.5, 0.0, 0.1128], ["Ga", 0.6667, 0.3333, 0.1128], ["Ga", 0.8333, 0.6667, 0.1128], ["Ga", 0.8333, 0.1667, 0.1128], ["N", 0.1667, 0.6667, 0.1267], ["N", 0.3333, 1.0, 0.1267], ["N", 0.1667, 0.1667, 0.1267], ["N", 0.3333, 0.5, 0.1267], ["N", 0.5, 0.8333, 0.1267], ["N", 0.5, 0.3333, 0.1267], ["N", 0.6667, 0.6667, 0.1267], ["N", 0.8333, 1.0, 0.1267], ["N", 0.6667, 0.1667, 0.1267], ["N", 0.8333, 0.5, 0.1267], ["N", 0.0, 0.8333, 0.1267], ["N", 1.0, 0.3333, 0.1267], ["Ga", 0.1667, 0.6667, 0.1692], ["Ga", 0.3333, 1.0, 0.1692], ["Ga", 0.1667, 0.1667, 0.1692], ["Ga", 0.3333, 0.5, 0.1692], ["Ga", 0.5, 0.8333, 0.1692], ["Ga", 0.5, 0.3333, 0.1692], ["Ga", 0.6667, 0.6667, 0.1692], ["Ga", 0.8333, 1.0, 0.1692], ["Ga", 0.6667, 0.1667, 0.1692], ["Ga", 0.8333, 0.5, 0.1692], ["Ga", 0.0, 0.8333, 0.1692], ["Ga", 1.0, 0.3333, 0.1692], ["N", 0.0, 0.5, 0.1831], ["N", 0.1667, 0.8333, 0.1831], ["N", 0.0, 0.0, 0.1831], ["N", 0.1667, 0.3333, 0.1831], ["N", 0.3333, 0.6667, 0.1831], ["N", 0.3333, 0.1667, 0.1831], ["N", 0.5, 0.5, 0.1831], ["N", 0.6667, 0.8333, 0.1831], ["N", 0.5, 0.0, 0.1831], ["N", 0.6667, 0.3333, 0.1831], ["N", 0.8333, 0.6667, 0.1831], ["N", 0.8333, 0.1667, 0.1831], ["Ga", 0.0, 0.5, 0.2256], ["Ga", 0.1667, 0.8333, 0.2256], ["Ga", 0.0, 0.0, 0.2256], ["Ga", 0.1667, 0.3333, 0.2256], ["Ga", 0.3333, 0.6667, 0.2256], ["Ga", 0.3333, 0.1667, 0.2256], ["Ga", 0.5, 0.5, 0.2256], ["Ga", 0.6667, 0.8333, 0.2256], ["Ga", 0.5, 0.0, 0.2256], ["Ga", 0.6667, 0.3333, 0.2256], ["Ga", 0.8333, 0.6667, 0.2256], ["Ga", 0.8333, 0.1667, 0.2256], ["N", 0.1667, 0.6667, 0.2395], ["N", 0.3333, 1.0, 0.2395], ["N", 0.1667, 0.1667, 0.2395], ["N", 0.3333, 0.5, 0.2395], ["N", 0.5, 0.8333, 0.2395], ["N", 0.5, 0.3333, 0.2395], ["N", 0.6667, 0.6667, 0.2395], ["N", 0.8333, 1.0, 0.2395], ["N", 0.6667, 0.1667, 0.2395], ["N", 0.8333, 0.5, 0.2395], ["N", 0.0, 0.8333, 0.2395], ["N", 1.0, 0.3333, 0.2395], ["H", 0.3333, 1.0, 0.2616], ["H", 0.1667, 0.1667, 0.2616], ["H", 0.3333, 0.5, 0.2616], ["H", 0.5, 0.8333, 0.2616], ["H", 0.6667, 0.6667, 0.2616], ["H", 0.6667, 0.1667, 0.2616], ["H", 0.8333, 0.5, 0.2616], ["H", 0.0, 0.8333, 0.2616], ["H", 1.0, 0.3333, 0.2616], ["O", 0.2427, 0.8167, 0.8501], ["Ti", 0.1854, 0.1352, 0.6752], ["Ti", 0.5957, 0.8237, 0.8324], ["Ti", 0.0001, 0.8978, 0.8891], ["Ti", 0.6509, 0.5171, 0.7437], ["O", 0.861, 0.3815, 0.7534], ["O", 0.9949, 0.5852, 0.8564], ["O", 0.1588, 0.8106, 0.7399], ["O", 0.6344, 0.8229, 0.9579], ["O", 0.0616, 0.1763, 0.6979], ["O", 0.1263, 0.3491, 0.6516], ["Ti", 0.9859, 0.7839, 0.7287], ["O", 0.4184, 0.8635, 0.9058], ["O", 0.6078, 0.4335, 0.8245], ["Ti", 0.9985, 0.3697, 0.7398], ["Sr", 0.2797, 0.6408, 0.8745], ["Ti", 0.0528, 0.0901, 0.7347], ["O", 0.354, 0.3231, 0.6928], ["O", 0.4635, 0.0716, 0.8524], ["Ti", 0.8302, 0.0954, 0.8829], ["O", 0.4692, 0.5028, 0.7414], ["O", 0.8267, 0.6381, 0.9622], ["O", 0.6452, 0.3052, 0.6488], ["O", 0.3331, 0.3289, 0.9154], ["O", 0.4255, 0.8149, 0.8139], ["Ti", 0.1694, 0.5269, 0.6706], ["O", 0.6273, 0.4785, 0.7017], ["O", 0.1184, 0.7927, 0.9599], ["O", 0.785, 0.3497, 0.8655], ["O", 0.5998, 0.6942, 0.6992], ["O", 0.8731, 0.6152, 0.746], ["Ti", 0.5716, 0.5358, 0.8506], ["O", 0.2909, 0.5593, 0.7043], ["Ti", 0.2469, 0.3628, 0.8281], ["O", 0.1873, 0.1117, 0.76], ["O", 0.5845, 0.3567, 0.7629], ["O", 0.9925, 0.2046, 0.7504], ["O", 0.1739, 0.4899, 0.9159], ["O", 0.7656, 0.1167, 0.6961], ["O", 0.1654, 0.0237, 0.705], ["Ti", 0.4695, 0.794, 0.9394], ["O", 0.4484, 0.642, 0.9171], ["Ti", 0.6469, 0.1472, 0.6701], ["Ti", 0.8, 0.7745, 0.799], ["Ti", 0.9608, 0.5529, 0.7797], ["O", 0.3426, 0.2618, 0.8029], ["O", 0.4715, 0.1008, 0.7941], ["O", 0.8197, 0.2075, 0.9592], ["O", 0.1316, 0.4276, 0.845], ["Ti", 0.0762, 0.754, 0.8322], ["O", 0.0012, 0.5067, 0.9629], ["O", 0.2055, 0.9476, 0.8107], ["O", 0.0438, 0.0475, 0.6492], ["Ti", 0.9419, 0.3736, 0.8421], ["O", 0.7156, 0.8042, 0.6472], ["O", 0.1505, 0.3527, 0.96], ["O", 0.8833, 0.1868, 0.8492], ["Ti", 0.9377, 0.2172, 0.6784], ["O", 0.9338, 0.7263, 0.9084], ["O", 0.6332, 0.956, 0.8618], ["O", 0.3861, 0.7328, 0.756], ["O", 0.6908, 0.1111, 0.9062], ["Ti", 0.974, 0.6465, 0.9428], ["Ti", 0.0106, 0.6829, 0.6655], ["Sr", 0.3713, 0.0666, 0.737], ["Ti", 0.2692, 0.7317, 0.7235], ["O", 0.9638, 0.9389, 0.7947], ["O", 0.9945, 0.3782, 0.6982], ["O", 0.1245, 0.6562, 0.693], ["O", 0.0167, 0.5303, 0.6471], ["O", 0.6312, 0.302, 0.961], ["O", 0.4873, 0.66, 0.8513], ["O", 0.3813, 0.4006, 0.8544], ["Ti", 0.0123, 0.376, 0.9333], ["O", 0.3467, 0.1869, 0.6498], ["O", 0.8686, 0.9517, 0.8918], ["O", 0.9054, 0.4106, 0.8066], ["O", 0.0029, 0.848, 0.8527], ["O", 0.1118, 0.1793, 0.8252], ["O", 0.3077, 0.64, 0.648], ["Ti", 0.642, 0.1641, 0.943], ["O", 0.9129, 0.4801, 0.915], ["O", 0.5461, 0.509, 0.651], ["O", 0.2975, 0.1367, 0.9598], ["O", 0.6769, 0.5352, 0.8818], ["Ti", 0.1439, 0.072, 0.7999], ["O", 0.4828, 0.1405, 0.913], ["Ti", 0.5154, 0.3248, 0.6753], ["O", 0.8259, 0.2037, 0.6462], ["Ti", 0.5109, 0.2857, 0.7995], ["O", 0.9083, 0.7343, 0.6928], ["O", 0.3309, 0.6887, 0.9629], ["O", 0.5344, 0.0056, 0.6487], ["Ti", 0.3199, 0.4618, 0.9351], ["O", 0.4615, 0.4965, 0.9614], ["Ti", 0.8408, 0.5123, 0.8813], ["Ti", 0.436, 0.5163, 0.7053], ["O", 0.5226, 0.9962, 0.9608], ["O", 0.4059, 0.8842, 0.7121], ["O", 0.3071, 0.504, 0.7991], ["Ti", 0.2882, 0.6465, 0.7878], ["O", 0.9549, 0.2349, 0.9072], ["O", 0.6904, 0.8693, 0.7972], ["O", 0.535, 0.1919, 0.6953], ["O", 0.9168, 0.9069, 0.7366], ["Sr", 0.6754, 0.6605, 0.9267], ["Ti", 0.5205, 0.0236, 0.8858], ["Ti", 0.376, 0.9571, 0.8223], ["O", 0.1376, 0.8298, 0.6471], ["Sr", 0.6388, 0.8494, 0.7427], ["O", 0.835, 0.6345, 0.6456], ["Ti", 0.7052, 0.6699, 0.6696], ["Ti", 0.3254, 0.1598, 0.922], ["O", 0.1225, 0.5394, 0.7574], ["O", 0.7141, 0.7214, 0.8347], ["O", 0.9142, 0.6707, 0.8021], ["O", 0.6961, 0.6701, 0.7674], ["O", 0.1704, 0.0268, 0.9033], ["O", 0.1376, 0.6669, 0.8015]]}, "structure_after_r2scan": {"lattice_angstrom": [[9.567, 5.524, 0.0], [-9.567, 5.524, 0.0], [0.0, 0.0, 46.053]], "sites_fractional": [["Ga", 0.0034, 0.5022, 0.6078], ["Ga", 0.1681, 0.8352, 0.6078], ["Ga", 0.0075, 0.004, 0.6095], ["Ga", 0.166, 0.3351, 0.6118], ["Ga", 0.335, 0.6658, 0.6089], ["Ga", 0.3371, 0.1717, 0.6091], ["Ga", 0.5077, 0.5025, 0.6102], ["Ga", 0.6752, 0.8328, 0.6097], ["Ga", 0.5028, 0.9993, 0.6089], ["Ga", 0.6686, 0.3326, 0.6086], ["Ga", 0.8362, 0.6653, 0.6068], ["Ga", 0.8343, 0.1711, 0.6076], ["N", 0.1711, 0.6697, 0.5943], ["N", 0.3366, 0.0029, 0.596], ["N", 0.1715, 0.1735, 0.5952], ["N", 0.3372, 0.4979, 0.5967], ["N", 0.5054, 0.8321, 0.5965], ["N", 0.5044, 0.3364, 0.5951], ["N", 0.6695, 0.6662, 0.5942], ["N", 0.8383, 0.0038, 0.5962], ["N", 0.6661, 0.166, 0.5941], ["N", 0.8351, 0.4969, 0.5943], ["N", 0.0013, 0.8359, 0.5945], ["N", 0.0037, 0.3359, 0.595], ["Ga", 0.1673, 0.6671, 0.5525], ["Ga", 0.3339, 0.0009, 0.5532], ["Ga", 0.1675, 0.1684, 0.5533], ["Ga", 0.3336, 0.4986, 0.5538], ["Ga", 0.5009, 0.833, 0.5534], ["Ga", 0.5006, 0.3342, 0.553], ["Ga", 0.6663, 0.6662, 0.5525], ["Ga", 0.8342, 0.0003, 0.5534], ["Ga", 0.6664, 0.1668, 0.5524], ["Ga", 0.8333, 0.499, 0.5524], ["Ga", 0.0001, 0.8341, 0.5526], ["Ga", 0.0013, 0.3339, 0.5529], ["N", 0.0, 0.5, 0.539], ["N", 0.1667, 0.8333, 0.539], ["N", 0.0, 0.0, 0.539], ["N", 0.1667, 0.3333, 0.539], ["N", 0.3333, 0.6667, 0.539], ["N", 0.3333, 0.1667, 0.539], ["N", 0.5, 0.5, 0.539], ["N", 0.6667, 0.8333, 0.539], ["N", 0.5, 0.0, 0.539], ["N", 0.6667, 0.3333, 0.539], ["N", 0.8333, 0.6667, 0.539], ["N", 0.8333, 0.1667, 0.539], ["Ga", 0.0, 0.5, 0.4965], ["Ga", 0.1667, 0.8333, 0.4965], ["Ga", 0.0, 0.0, 0.4965], ["Ga", 0.1667, 0.3333, 0.4965], ["Ga", 0.3333, 0.6667, 0.4965], ["Ga", 0.3333, 0.1667, 0.4965], ["Ga", 0.5, 0.5, 0.4965], ["Ga", 0.6667, 0.8333, 0.4965], ["Ga", 0.5, 0.0, 0.4965], ["Ga", 0.6667, 0.3333, 0.4965], ["Ga", 0.8333, 0.6667, 0.4965], ["Ga", 0.8333, 0.1667, 0.4965], ["N", 0.1667, 0.6667, 0.4826], ["N", 0.3333, 1.0, 0.4826], ["N", 0.1667, 0.1667, 0.4826], ["N", 0.3333, 0.5, 0.4826], ["N", 0.5, 0.8333, 0.4826], ["N", 0.5, 0.3333, 0.4826], ["N", 0.6667, 0.6667, 0.4826], ["N", 0.8333, 1.0, 0.4826], ["N", 0.6667, 0.1667, 0.4826], ["N", 0.8333, 0.5, 0.4826], ["N", 0.0, 0.8333, 0.4826], ["N", 1.0, 0.3333, 0.4826], ["Ga", 0.1667, 0.6667, 0.4401], ["Ga", 0.3333, 1.0, 0.4401], ["Ga", 0.1667, 0.1667, 0.4401], ["Ga", 0.3333, 0.5, 0.4401], ["Ga", 0.5, 0.8333, 0.4401], ["Ga", 0.5, 0.3333, 0.4401], ["Ga", 0.6667, 0.6667, 0.4401], ["Ga", 0.8333, 1.0, 0.4401], ["Ga", 0.6667, 0.1667, 0.4401], ["Ga", 0.8333, 0.5, 0.4401], ["Ga", 0.0, 0.8333, 0.4401], ["Ga", 1.0, 0.3333, 0.4401], ["N", 0.0, 0.5, 0.4262], ["N", 0.1667, 0.8333, 0.4262], ["N", 0.0, 0.0, 0.4262], ["N", 0.1667, 0.3333, 0.4262], ["N", 0.3333, 0.6667, 0.4262], ["N", 0.3333, 0.1667, 0.4262], ["N", 0.5, 0.5, 0.4262], ["N", 0.6667, 0.8333, 0.4262], ["N", 0.5, 0.0, 0.4262], ["N", 0.6667, 0.3333, 0.4262], ["N", 0.8333, 0.6667, 0.4262], ["N", 0.8333, 0.1667, 0.4262], ["Ga", 0.0, 0.5, 0.3837], ["Ga", 0.1667, 0.8333, 0.3837], ["Ga", 0.0, 0.0, 0.3837], ["Ga", 0.1667, 0.3333, 0.3837], ["Ga", 0.3333, 0.6667, 0.3837], ["Ga", 0.3333, 0.1667, 0.3837], ["Ga", 0.5, 0.5, 0.3837], ["Ga", 0.6667, 0.8333, 0.3837], ["Ga", 0.5, 0.0, 0.3837], ["Ga", 0.6667, 0.3333, 0.3837], ["Ga", 0.8333, 0.6667, 0.3837], ["Ga", 0.8333, 0.1667, 0.3837], ["N", 0.1667, 0.6667, 0.3698], ["N", 0.3333, 1.0, 0.3698], ["N", 0.1667, 0.1667, 0.3698], ["N", 0.3333, 0.5, 0.3698], ["N", 0.5, 0.8333, 0.3698], ["N", 0.5, 0.3333, 0.3698], ["N", 0.6667, 0.6667, 0.3698], ["N", 0.8333, 1.0, 0.3698], ["N", 0.6667, 0.1667, 0.3698], ["N", 0.8333, 0.5, 0.3698], ["N", 0.0, 0.8333, 0.3698], ["N", 1.0, 0.3333, 0.3698], ["H", 0.3333, 1.0, 0.3476], ["H", 0.1667, 0.1667, 0.3476], ["H", 0.3333, 0.5, 0.3476], ["H", 0.5, 0.8333, 0.3476], ["H", 0.6667, 0.6667, 0.3476], ["H", 0.6667, 0.1667, 0.3476], ["H", 0.8333, 0.5, 0.3476], ["H", 0.0, 0.8333, 0.3476], ["H", 1.0, 0.3333, 0.3476], ["Ga", 0.9998, 0.4991, 0.0025], ["Ga", 0.165, 0.8298, 0.9986], ["Ga", 0.9988, 0.0004, 0.0063], ["Ga", 0.1638, 0.3358, 0.9996], ["Ga", 0.3299, 0.6661, 0.0022], ["Ga", 0.333, 0.1646, 0.9986], ["Ga", 0.4941, 0.4981, 0.0002], ["Ga", 0.6606, 0.8302, 0.9978], ["Ga", 0.4999, 0.9976, 0.0009], ["Ga", 0.6631, 0.3318, 0.9998], ["Ga", 0.8297, 0.6614, 0.0015], ["Ga", 0.8312, 0.1733, 0.9982], ["N", 0.1651, 0.668, 0.0154], ["N", 0.3308, 0.9968, 0.013], ["N", 0.1667, 0.1683, 0.0133], ["N", 0.329, 0.4988, 0.0149], ["N", 0.5001, 0.8323, 0.0148], ["N", 0.4959, 0.3317, 0.0137], ["N", 0.6645, 0.6665, 0.0133], ["N", 0.8298, 0.001, 0.0117], ["N", 0.6645, 0.1657, 0.0146], ["N", 0.8297, 0.4958, 0.015], ["N", 0.9982, 0.8326, 0.0139], ["N", 0.9976, 0.3306, 0.0147], ["Ga", 0.1668, 0.6672, 0.0569], ["Ga", 0.3331, 0.9993, 0.0557], ["Ga", 0.1689, 0.1691, 0.0565], ["Ga", 0.3328, 0.4999, 0.0566], ["Ga", 0.5002, 0.8334, 0.0566], ["Ga", 0.4998, 0.3332, 0.0559], ["Ga", 0.6658, 0.6667, 0.0559], ["Ga", 0.8305, 0.0003, 0.056], ["Ga", 0.6665, 0.1669, 0.0563], ["Ga", 0.8323, 0.4985, 0.0568], ["Ga", 0.0003, 0.8318, 0.0569], ["Ga", 0.9997, 0.3326, 0.0565], ["N", 0.0, 0.5, 0.0703], ["N", 0.1667, 0.8333, 0.0703], ["N", 0.0, 0.0, 0.0703], ["N", 0.1667, 0.3333, 0.0703], ["N", 0.3333, 0.6667, 0.0703], ["N", 0.3333, 0.1667, 0.0703], ["N", 0.5, 0.5, 0.0703], ["N", 0.6667, 0.8333, 0.0703], ["N", 0.5, 0.0, 0.0703], ["N", 0.6667, 0.3333, 0.0703], ["N", 0.8333, 0.6667, 0.0703], ["N", 0.8333, 0.1667, 0.0703], ["Ga", 0.0, 0.5, 0.1128], ["Ga", 0.1667, 0.8333, 0.1128], ["Ga", 0.0, 0.0, 0.1128], ["Ga", 0.1667, 0.3333, 0.1128], ["Ga", 0.3333, 0.6667, 0.1128], ["Ga", 0.3333, 0.1667, 0.1128], ["Ga", 0.5, 0.5, 0.1128], ["Ga", 0.6667, 0.8333, 0.1128], ["Ga", 0.5, 0.0, 0.1128], ["Ga", 0.6667, 0.3333, 0.1128], ["Ga", 0.8333, 0.6667, 0.1128], ["Ga", 0.8333, 0.1667, 0.1128], ["N", 0.1667, 0.6667, 0.1267], ["N", 0.3333, 1.0, 0.1267], ["N", 0.1667, 0.1667, 0.1267], ["N", 0.3333, 0.5, 0.1267], ["N", 0.5, 0.8333, 0.1267], ["N", 0.5, 0.3333, 0.1267], ["N", 0.6667, 0.6667, 0.1267], ["N", 0.8333, 1.0, 0.1267], ["N", 0.6667, 0.1667, 0.1267], ["N", 0.8333, 0.5, 0.1267], ["N", 0.0, 0.8333, 0.1267], ["N", 1.0, 0.3333, 0.1267], ["Ga", 0.1667, 0.6667, 0.1692], ["Ga", 0.3333, 1.0, 0.1692], ["Ga", 0.1667, 0.1667, 0.1692], ["Ga", 0.3333, 0.5, 0.1692], ["Ga", 0.5, 0.8333, 0.1692], ["Ga", 0.5, 0.3333, 0.1692], ["Ga", 0.6667, 0.6667, 0.1692], ["Ga", 0.8333, 1.0, 0.1692], ["Ga", 0.6667, 0.1667, 0.1692], ["Ga", 0.8333, 0.5, 0.1692], ["Ga", 0.0, 0.8333, 0.1692], ["Ga", 1.0, 0.3333, 0.1692], ["N", 0.0, 0.5, 0.1831], ["N", 0.1667, 0.8333, 0.1831], ["N", 0.0, 0.0, 0.1831], ["N", 0.1667, 0.3333, 0.1831], ["N", 0.3333, 0.6667, 0.1831], ["N", 0.3333, 0.1667, 0.1831], ["N", 0.5, 0.5, 0.1831], ["N", 0.6667, 0.8333, 0.1831], ["N", 0.5, 0.0, 0.1831], ["N", 0.6667, 0.3333, 0.1831], ["N", 0.8333, 0.6667, 0.1831], ["N", 0.8333, 0.1667, 0.1831], ["Ga", 0.0, 0.5, 0.2256], ["Ga", 0.1667, 0.8333, 0.2256], ["Ga", 0.0, 0.0, 0.2256], ["Ga", 0.1667, 0.3333, 0.2256], ["Ga", 0.3333, 0.6667, 0.2256], ["Ga", 0.3333, 0.1667, 0.2256], ["Ga", 0.5, 0.5, 0.2256], ["Ga", 0.6667, 0.8333, 0.2256], ["Ga", 0.5, 0.0, 0.2256], ["Ga", 0.6667, 0.3333, 0.2256], ["Ga", 0.8333, 0.6667, 0.2256], ["Ga", 0.8333, 0.1667, 0.2256], ["N", 0.1667, 0.6667, 0.2395], ["N", 0.3333, 1.0, 0.2395], ["N", 0.1667, 0.1667, 0.2395], ["N", 0.3333, 0.5, 0.2395], ["N", 0.5, 0.8333, 0.2395], ["N", 0.5, 0.3333, 0.2395], ["N", 0.6667, 0.6667, 0.2395], ["N", 0.8333, 1.0, 0.2395], ["N", 0.6667, 0.1667, 0.2395], ["N", 0.8333, 0.5, 0.2395], ["N", 0.0, 0.8333, 0.2395], ["N", 1.0, 0.3333, 0.2395], ["H", 0.3333, 1.0, 0.2616], ["H", 0.1667, 0.1667, 0.2616], ["H", 0.3333, 0.5, 0.2616], ["H", 0.5, 0.8333, 0.2616], ["H", 0.6667, 0.6667, 0.2616], ["H", 0.6667, 0.1667, 0.2616], ["H", 0.8333, 0.5, 0.2616], ["H", 0.0, 0.8333, 0.2616], ["H", 1.0, 0.3333, 0.2616], ["O", 0.2532, 0.8137, 0.8509], ["Ti", 0.1828, 0.1553, 0.6729], ["Ti", 0.6051, 0.8145, 0.8332], ["Ti", 0.011, 0.8946, 0.8897], ["Ti", 0.6553, 0.5111, 0.7438], ["O", 0.8689, 0.3642, 0.7562], ["O", 0.0035, 0.5814, 0.8573], ["O", 0.1607, 0.8084, 0.7393], ["O", 0.6404, 0.8203, 0.9579], ["O", 0.03, 0.1487, 0.6958], ["O", 0.1345, 0.3379, 0.6525], ["Ti", 0.9821, 0.7675, 0.7314], ["O", 0.4211, 0.8587, 0.9063], ["O", 0.6194, 0.4294, 0.8237], ["Ti", 0.011, 0.3664, 0.7408], ["Sr", 0.2889, 0.6362, 0.8744], ["Ti", 0.066, 0.0847, 0.733], ["O", 0.3576, 0.3407, 0.692], ["O", 0.4758, 0.0686, 0.8524], ["Ti", 0.8361, 0.0877, 0.8838], ["O", 0.4789, 0.5077, 0.7429], ["O", 0.8336, 0.639, 0.9621], ["O", 0.6435, 0.3066, 0.6487], ["O", 0.3428, 0.3278, 0.9154], ["O", 0.4332, 0.808, 0.8142], ["Ti", 0.1723, 0.5211, 0.6711], ["O", 0.6308, 0.48, 0.7021], ["O", 0.1257, 0.7934, 0.9599], ["O", 0.7953, 0.3418, 0.8674], ["O", 0.6085, 0.6985, 0.6998], ["O", 0.8752, 0.5933, 0.7471], ["Ti", 0.5794, 0.5264, 0.8504], ["O", 0.2949, 0.5619, 0.7052], ["Ti", 0.2545, 0.3558, 0.8287], ["O", 0.1924, 0.0987, 0.7608], ["O", 0.584, 0.3468, 0.7621], ["O", 0.0189, 0.209, 0.7499], ["O", 0.1816, 0.4868, 0.9161], ["O", 0.7498, 0.1227, 0.698], ["O", 0.1878, 0.0592, 0.7045], ["Ti", 0.4755, 0.7904, 0.9393], ["O", 0.4555, 0.6401, 0.9169], ["Ti", 0.6345, 0.147, 0.6699], ["Ti", 0.8104, 0.7657, 0.8], ["Ti", 0.9657, 0.5399, 0.7811], ["O", 0.3508, 0.2515, 0.8034], ["O", 0.4824, 0.0947, 0.7943], ["O", 0.8261, 0.2071, 0.959], ["O", 0.1393, 0.4187, 0.8468], ["Ti", 0.0876, 0.7512, 0.8327], ["O", 0.0094, 0.5071, 0.9633], ["O", 0.2148, 0.9385, 0.8105], ["O", 0.0585, 0.0365, 0.6476], ["Ti", 0.9499, 0.3633, 0.844], ["O", 0.7192, 0.8079, 0.6475], ["O", 0.1565, 0.3501, 0.96], ["O", 0.8872, 0.1741, 0.8497], ["Ti", 0.9194, 0.2118, 0.6805], ["O", 0.9433, 0.7231, 0.9085], ["O", 0.6382, 0.9437, 0.8634], ["O", 0.3906, 0.7288, 0.7564], ["O", 0.695, 0.1008, 0.907], ["Ti", 0.9816, 0.6458, 0.9431], ["Ti", 0.0162, 0.6796, 0.6662], ["Sr", 0.3763, 0.0654, 0.7364], ["Ti", 0.2751, 0.7292, 0.7238], ["O", 0.9716, 0.9294, 0.7958], ["O", 0.0012, 0.3781, 0.6994], ["O", 0.1321, 0.6531, 0.693], ["O", 0.0174, 0.5221, 0.6479], ["O", 0.6383, 0.3023, 0.9606], ["O", 0.4907, 0.6471, 0.8502], ["O", 0.3908, 0.3892, 0.8545], ["Ti", 0.0178, 0.3749, 0.9332], ["O", 0.3495, 0.2071, 0.6487], ["O", 0.8783, 0.9471, 0.8932], ["O", 0.9125, 0.4023, 0.8089], ["O", 0.0154, 0.8477, 0.8533], ["O", 0.119, 0.1743, 0.825], ["O", 0.3084, 0.6328, 0.6479], ["Ti", 0.6467, 0.162, 0.9428], ["O", 0.9224, 0.4784, 0.9157], ["O", 0.5561, 0.516, 0.6503], ["O", 0.3053, 0.1348, 0.9598], ["O", 0.6857, 0.5283, 0.8819], ["Ti", 0.1531, 0.0652, 0.8001], ["O", 0.4926, 0.1392, 0.913], ["Ti", 0.5131, 0.3317, 0.6745], ["O", 0.8185, 0.1968, 0.6468], ["Ti", 0.5194, 0.2785, 0.7993], ["O", 0.9167, 0.7292, 0.6946], ["O", 0.3361, 0.6836, 0.9626], ["O", 0.5229, 0.0041, 0.6487], ["Ti", 0.3257, 0.4589, 0.9353], ["O", 0.4684, 0.4961, 0.9614], ["Ti", 0.8502, 0.508, 0.8816], ["Ti", 0.4437, 0.5253, 0.7067], ["O", 0.5285, 0.9955, 0.961], ["O", 0.4119, 0.8826, 0.7128], ["O", 0.3099, 0.4946, 0.7995], ["Ti", 0.2946, 0.6406, 0.7885], ["O", 0.9602, 0.2342, 0.907], ["O", 0.6974, 0.8604, 0.7981], ["O", 0.5244, 0.1934, 0.6943], ["O", 0.928, 0.9045, 0.7369], ["Sr", 0.6826, 0.6577, 0.9258], ["Ti", 0.5267, 0.0169, 0.8859], ["Ti", 0.387, 0.9518, 0.8224], ["O", 0.1434, 0.8223, 0.6472], ["Sr", 0.6474, 0.8462, 0.7445], ["O", 0.8428, 0.6405, 0.6461], ["Ti", 0.7109, 0.6731, 0.6693], ["Ti", 0.336, 0.1594, 0.922], ["O", 0.1283, 0.5381, 0.7583], ["O", 0.7233, 0.7156, 0.836], ["O", 0.9221, 0.6638, 0.8029], ["O", 0.7128, 0.6703, 0.7669], ["O", 0.1825, 0.0252, 0.9034], ["O", 0.144, 0.6583, 0.8029]]}, "definitions": "The barrier for holes is the channel's valence edge less the insulator's, and that for electrons is the insulator's conduction edge less the channel's. By our own rule, the glass's valence edge passes over one filled level for every 20 anions, which in oxides usually puts it 0.2 to 0.7 eV under the highest, and with nitrogen can put it further. Its conduction edge passes over up to as many empty levels that are spread over fewer than ten atoms.", "run_times": ["r²SCAN and HSE06 on the channel's crystal (4 atoms): 11 s on 16 vCPUs (Intel Xeon).", "melt, quench and vibrations of the glass with PET-MAD, 6 runs (104 atoms): 816 to 1,072 s each on 4 vCPUs (Intel Xeon).", "r²SCAN relaxation of the glass in the DFT code, 6 runs (104 atoms): 314 to 592 s each on 16 vCPUs (AMD EPYC, Intel Xeon).", "levels of the glass in the DFT code, once with HSE06 and twice with dielectric-dependent PBE0, 6 runs (104 atoms): 288 to 495 s each on 16 vCPUs (AMD EPYC).", "melt and quench of the insulator on the channel with PET-MAD, 10 runs (287 atoms): 1,360 to 2,589 s each on 16 vCPUs (AMD EPYC).", "r²SCAN relaxation of the stack in the DFT code, 10 runs (377 atoms): 445 to 1,117 s each on 16 vCPUs (AMD EPYC, Intel Xeon)."]}